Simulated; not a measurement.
{"formula": "CuCo2F9", "space_group": "C2", "property": "magnetic ground state among collinear orders", "method": {"name": "r²SCAN+U (U = 3 eV on Cu and 2.3 eV on Co)", "program": "dft", "known_error": "On oxides and halides with a U in our tests, it told rightly whether a magnet has a net moment or is an antiferromagnet in 158 of 184, missed measured ordered moments by 0.3 μB on average, and gave an order to 10 of 11 that really have none. Its competing phases and elements may have used one too. Put on one zero, their energies agreed within 0.13 meV per atom in nine of ten, but about one magnetic run in fifty ended in another state."}, "notes": ["The moments are spins alone, and a site's is that within a sphere whose radius is about 0.4 of its atom's shortest bond.", "A label such as F5 counts that element's sites, in the structure's order.", "In our tests on five chlorides and bromides, the gap in r²SCAN with a U was up to 1.5 eV too narrow. We have tested no fluoride, whose gap may be several eV too narrow.", "Where Cu is beyond divalent, the gap and the moments can be false: r²SCAN with a U gave both to LaCuO₃, whose films are paramagnetic metals (Wang et al., arXiv:2504.07369, 2025).", "With a U, an order of the d orbitals can distort a crystal far more than it really does."], "caution": "Some of these results are doubtful; see the notes after them.", "structure": {"cell": {"a": 9.274, "b": 5.334, "c": 6.534, "beta": 90.36}, "sites": [["Cu", "2a", 0, 0, 0], ["Co", "4c", 0.1668, 0.5037, 0.3307], ["F", "2b", 0, 0.5158, 0.5], ["F", "4c", 0.0852, 0.2422, 0.1675], ["F", "4c", 0.0869, 0.7427, 0.1613], ["F", "4c", 0.1622, 0.9957, 0.8317], ["F", "4c", 0.2493, 0.2787, 0.508]], "relaxed_in": "r²SCAN+U (U = 3 eV on Cu and 2.3 eV on Co)", "starting_structure": "a calculated one, made by putting other elements into a structure from the Materials Project or the Crystallography Open Database and relaxing it with the learned potential PET-OMat"}, "values": {"magnetic_order": "antiferromagnetic", "kind_of_order_is_decided_in_this_method": true, "net_moment_μB_per_formula_unit": 0.0, "site_moments_μB": {"Cu": [1.19, -1.19], "Co": [3.05, -3.05], "F5": [0.08, -0.08], "F4": [0.03, -0.03], "F3": [0.05, -0.05], "F2": [0.04, -0.04]}, "list_of_orders": [{"order": "the ground state's order (spins opposed in all of the Co–Cu pairs at 3.75 Å, all at 3.78 Å and all of the Co–Co pairs at 3.79 Å)", "energy_meV_per_magnetic_atom": -326}, {"order": "Co opposed to Cu (spins opposed in all of the Co–Cu pairs at 3.75 Å, all at 3.78 Å and none of the Co–Co pairs at 3.79 Å)", "energy_meV_per_magnetic_atom": -267}, {"order": "spins opposed in all of the Co–Cu pairs at 3.75 Å, half at 3.78 Å and all of the Co–Co pairs at 3.79 Å", "energy_meV_per_magnetic_atom": -236}, {"order": "parallel spins", "energy_meV_per_magnetic_atom": 0}]}, "ground_state": {"method": "r²SCAN+U", "program": "dft", "energy_above_hull_meV_per_atom": 23}, "notes_on_the_results": {"notes": ["By their coarse meshes of k-points, the list's energies can be several meV off.", "The crystal's relaxation began in space group P-3m1 with 12 atoms in the primitive cell, and didn't keep that symmetry.", "Spins are opposed in all of the Co–Cu pairs at 3.75 Å and in all at 3.78 Å. The spins form alternating (001) layers, 2.2 Å apart. The pairs that F bridges at over 140° are Co–F–Cu at 3.75 Å (177°) and 3.78 Å (177°), all opposed; and Co–F–Co at 3.79 Å (172°) and 3.81 Å (176°), all opposed.", "This is the lowest state found from 19 collinear starts. The list's distances and energies, per Cu or Co atom, are from rougher runs with fewer k-points, on one structure close to the final one. With the two compared states relaxed and with the full k-points, this state lies 265 meV per Cu or Co atom below parallel spins. The list leaves out further states, from −229 up.", "The electrons with a U may settle in several states, and this is the lowest that a search found in this cell. The orbitals with a U have less symmetry than the starting structure, and the atoms were free to follow. A run that starts from free atoms' orbitals, with high parallel spins, ends instead in another insulating state. That lies 6 meV per atom above the lowest state that a search of the orbitals finds, with both on a starting guess that a learned potential had relaxed and DFT hadn't."]}}